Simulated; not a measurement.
{"series": "Monolayers with O on the site of an anion beside a vacancy on the site of an anion across the layer", "what_changes": "the host", "about": "These values are gathered from the members' own records, and the series may have further members that aren't given here. A pair of members is compared in the methods that have both. The methods disagree on it if two put it in opposite orders, each by more than any stated margin, and it's otherwise too close to tell if one is within that margin. Signs are counted likewise. A percentage is null where the mean size is within the margin. Agreement between methods doesn't show that they're right.", "quantities": [{"quantity": "the neutral defect's formation energy, with every element from its own phase, in eV", "methods_and_checks": ["Plane-wave DFT, of single defects or pairs in free-standing monolayers, in cells of 72 to 252 sites at Γ, with no spin–orbit coupling. Each charge's lowest shape and spin was searched for, and charged cells are corrected to a lone defect. HSE06, r²SCAN+rVV10 and rev-vdW-DF2 are relaxed on their own lattices. The screened hybrid, whose exact exchange follows the sheet's screening, is a single point on HSE06's structure. X_Y is X on a site of Y, v a vacancy, ad an adatom and i an interstitial. The levels missed their lab check, by about 15% of the gap against 12 that were measured on substrates, and ordered those no better than chance. HSE06's type of doping was right in 24 of 26 cases. No formation energy was checked against a measurement."], "members": [{"member": "O_S–v_S(across) in MoS₂", "HSE06": 1.82, "r²SCAN+rVV10": 1.54, "rev-vdW-DF2": 1.37}, {"member": "O_Se–v_Se(across) in WSe₂", "HSE06": 1.37, "r²SCAN+rVV10": 0.96, "rev-vdW-DF2": 0.66}, {"member": "O_Se–v_Se(across) in MoSe₂", "HSE06": 1.47, "r²SCAN+rVV10": 1.08, "rev-vdW-DF2": 0.78}, {"member": "O_Te–v_Te(across) in MoTe₂", "HSE06": 0.66, "r²SCAN+rVV10": 0.2, "rev-vdW-DF2": -0.06}, {"member": "O_S–v_S(across) in HfS₂", "note": "A carrier spreads over the cell, so this value depends on the cell's size. In r²SCAN+rVV10 it moves by +0.27 eV from Γ to the zone's boundary.", "HSE06": 1.77, "r²SCAN+rVV10": 1.41, "rev-vdW-DF2": 0.74}, {"member": "O_Se–v_Se(across) in PtSe₂", "note": "The defect overlaps its images, so this value depends on the cell's size. In r²SCAN+rVV10 it moves by +0.18 eV from Γ to the zone's boundary.", "HSE06": 2.9, "r²SCAN+rVV10": 2.4, "rev-vdW-DF2": 2.02}, {"member": "O_S–v_S(across) in SnS₂", "HSE06": 0.66, "r²SCAN+rVV10": 0.63, "rev-vdW-DF2": 0.13}], "agreement": {"margin": 0.1, "all methods": {"on_each_member's_sign": {"agree": 6, "disagree": 0, "too_close_to_tell": 1}, "on_each_pair's_order": {"agree": 16, "disagree": 0, "too_close_to_tell": 5}}, "r²SCAN+rVV10 against HSE06": {"on_each_member's_sign": {"agree": 7, "disagree": 0}, "on_each_pair's_order": {"agree": 18, "disagree": 0, "too_close_to_tell": 3}, "mean_difference": -0.347, "mean_absolute_difference_as_percent_of_the_mean_size": 22.8, "mean_absolute_difference_in_changes_between_members_as_percent_of_their_mean_size": 19.3}, "rev-vdW-DF2 against HSE06": {"on_each_member's_sign": {"agree": 6, "disagree": 0, "too_close_to_tell": 1}, "on_each_pair's_order": {"agree": 16, "disagree": 0, "too_close_to_tell": 5}, "mean_difference": -0.716, "mean_absolute_difference_as_percent_of_the_mean_size": 47.0, "mean_absolute_difference_in_changes_between_members_as_percent_of_their_mean_size": 26.2}}}, {"quantity": "the (+1/0) level, in eV above the middle of each method's own gap", "methods_and_checks": ["Plane-wave DFT, of single defects or pairs in free-standing monolayers, in cells of 72 to 252 sites at Γ, with no spin–orbit coupling. Each charge's lowest shape and spin was searched for, and charged cells are corrected to a lone defect. HSE06, r²SCAN+rVV10 and rev-vdW-DF2 are relaxed on their own lattices. The screened hybrid, whose exact exchange follows the sheet's screening, is a single point on HSE06's structure. X_Y is X on a site of Y, v a vacancy, ad an adatom and i an interstitial. The levels missed their lab check, by about 15% of the gap against 12 that were measured on substrates, and ordered those no better than chance. HSE06's type of doping was right in 24 of 26 cases. No formation energy was checked against a measurement."], "members": [{"member": "O_S–v_S(across) in MoS₂", "note": "HSE06's gap is 2.22 eV.", "HSE06": -1.04, "screened hybrid": -1.05, "r²SCAN+rVV10": -1.02, "rev-vdW-DF2": -1.08}, {"member": "O_Se–v_Se(across) in WSe₂", "note": "HSE06's gap is 2.08 eV. At the charge +1 the carrier is lower when spread over the cell in HSE06, where a higher state that holds it is counted.", "HSE06": -1.43, "screened hybrid": -1.4}, {"member": "O_Se–v_Se(across) in MoSe₂", "note": "HSE06's gap is 1.98 eV.", "HSE06": -1.0, "screened hybrid": -1.0, "r²SCAN+rVV10": -0.95, "rev-vdW-DF2": -1.01}, {"member": "O_Te–v_Te(across) in MoTe₂", "note": "HSE06's gap is 1.57 eV.", "HSE06": -0.73, "screened hybrid": -0.83, "r²SCAN+rVV10": -0.72, "rev-vdW-DF2": -0.75}, {"member": "O_S–v_S(across) in HfS₂", "note": "HSE06's gap is 2.18 eV. A carrier spreads over the cell, so this is a shallow, band-like level whose depth is mostly set by the cell's size, above all in the screened hybrid. In r²SCAN+rVV10 it moves by +0.08 eV from Γ to the zone's boundary.", "HSE06": 0.84, "screened hybrid": 0.96, "r²SCAN+rVV10": 0.59, "rev-vdW-DF2": 0.4}, {"member": "O_Se–v_Se(across) in PtSe₂", "note": "HSE06's gap is 1.98 eV.", "HSE06": -0.56, "screened hybrid": -0.57, "r²SCAN+rVV10": -0.63, "rev-vdW-DF2": -0.59}, {"member": "O_S–v_S(across) in SnS₂", "note": "HSE06's gap is 2.52 eV.", "HSE06": 0.07, "screened hybrid": 0.09, "r²SCAN+rVV10": 0.04, "rev-vdW-DF2": -0.05}], "agreement": {"margin": 0.1, "all methods": {"on_each_member's_sign": {"agree": 6, "disagree": 0, "too_close_to_tell": 1}, "on_each_pair's_order": {"agree": 19, "disagree": 0, "too_close_to_tell": 2}}, "screened hybrid against HSE06": {"on_each_member's_sign": {"agree": 6, "disagree": 0, "too_close_to_tell": 1}, "on_each_pair's_order": {"agree": 20, "disagree": 0, "too_close_to_tell": 1}, "mean_difference": 0.00714, "mean_absolute_difference_as_percent_of_the_mean_size": 5.1, "mean_absolute_difference_in_changes_between_members_as_percent_of_their_mean_size": 8.1}, "r²SCAN+rVV10 against HSE06": {"on_each_member's_sign": {"agree": 5, "disagree": 0, "too_close_to_tell": 1}, "on_each_pair's_order": {"agree": 13, "disagree": 0, "too_close_to_tell": 2}, "mean_difference": -0.045, "mean_absolute_difference_as_percent_of_the_mean_size": 10.1, "mean_absolute_difference_in_changes_between_members_as_percent_of_their_mean_size": 14.2}, "rev-vdW-DF2 against HSE06": {"on_each_member's_sign": {"agree": 5, "disagree": 0, "too_close_to_tell": 1}, "on_each_pair's_order": {"agree": 14, "disagree": 0, "too_close_to_tell": 1}, "mean_difference": -0.11, "mean_absolute_difference_as_percent_of_the_mean_size": 15.6, "mean_absolute_difference_in_changes_between_members_as_percent_of_their_mean_size": 19.2}}}, {"quantity": "the (0/-1) level, in eV above the middle of each method's own gap", "methods_and_checks": ["Plane-wave DFT, of single defects or pairs in free-standing monolayers, in cells of 72 to 252 sites at Γ, with no spin–orbit coupling. Each charge's lowest shape and spin was searched for, and charged cells are corrected to a lone defect. HSE06, r²SCAN+rVV10 and rev-vdW-DF2 are relaxed on their own lattices. The screened hybrid, whose exact exchange follows the sheet's screening, is a single point on HSE06's structure. X_Y is X on a site of Y, v a vacancy, ad an adatom and i an interstitial. The levels missed their lab check, by about 15% of the gap against 12 that were measured on substrates, and ordered those no better than chance. HSE06's type of doping was right in 24 of 26 cases. No formation energy was checked against a measurement."], "members": [{"member": "O_S–v_S(across) in MoS₂", "note": "HSE06's gap is 2.22 eV.", "HSE06": 0.66, "screened hybrid": 0.7, "r²SCAN+rVV10": 0.69, "rev-vdW-DF2": 0.75}, {"member": "O_Se–v_Se(across) in WSe₂", "note": "HSE06's gap is 2.08 eV.", "HSE06": 0.68, "screened hybrid": 0.69, "r²SCAN+rVV10": 0.69, "rev-vdW-DF2": 0.7}, {"member": "O_Se–v_Se(across) in MoSe₂", "note": "HSE06's gap is 1.98 eV.", "HSE06": 0.51, "screened hybrid": 0.56, "r²SCAN+rVV10": 0.58, "rev-vdW-DF2": 0.63}, {"member": "O_Te–v_Te(across) in MoTe₂", "note": "HSE06's gap is 1.57 eV.", "HSE06": 0.4, "screened hybrid": 0.47, "r²SCAN+rVV10": 0.48, "rev-vdW-DF2": 0.57}, {"member": "O_S–v_S(across) in HfS₂", "note": "No such level was found in or near the gap."}, {"member": "O_Se–v_Se(across) in PtSe₂", "note": "HSE06's gap is 1.98 eV.", "HSE06": 0.51, "screened hybrid": 0.6, "r²SCAN+rVV10": 0.67, "rev-vdW-DF2": 0.73}, {"member": "O_S–v_S(across) in SnS₂", "note": "HSE06's gap is 2.52 eV.", "HSE06": 1.38, "screened hybrid": 1.34, "r²SCAN+rVV10": 1.22, "rev-vdW-DF2": 1.1}], "agreement": {"margin": 0.1, "all methods": {"on_each_member's_sign": {"agree": 6, "disagree": 0}, "on_each_pair's_order": {"agree": 9, "disagree": 0, "too_close_to_tell": 6}}, "screened hybrid against HSE06": {"on_each_member's_sign": {"agree": 6, "disagree": 0}, "on_each_pair's_order": {"agree": 10, "disagree": 0, "too_close_to_tell": 5}, "mean_difference": 0.0367, "mean_absolute_difference_as_percent_of_the_mean_size": 7.2, "mean_absolute_difference_in_changes_between_members_as_percent_of_their_mean_size": 15.1}, "r²SCAN+rVV10 against HSE06": {"on_each_member's_sign": {"agree": 6, "disagree": 0}, "on_each_pair's_order": {"agree": 10, "disagree": 0, "too_close_to_tell": 5}, "mean_difference": 0.0317, "mean_absolute_difference_as_percent_of_the_mean_size": 12.3, "mean_absolute_difference_in_changes_between_members_as_percent_of_their_mean_size": 33.3}, "rev-vdW-DF2 against HSE06": {"on_each_member's_sign": {"agree": 6, "disagree": 0}, "on_each_pair's_order": {"agree": 9, "disagree": 0, "too_close_to_tell": 6}, "mean_difference": 0.0567, "mean_absolute_difference_as_percent_of_the_mean_size": 21.7, "mean_absolute_difference_in_changes_between_members_as_percent_of_their_mean_size": 53.6}}}]}